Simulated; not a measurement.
{"formula": "La2ZnTi2O8", "space_group": "P-4m2", "property": "Raman spectrum", "method": {"name": "harmonic modes at Γ, from force constants, Born charges and Raman tensors by perturbation theory in r²SCAN, with Placzek's formula for a powder's areas at 532 nm and 300 K, off resonance", "program": "The DFT code, with our own scripts for the modes, their symmetries and their areas", "known_error": "In our tests on 40 insulators, half of 110 measured Raman lines were met within 1.4%, and nine in ten within 7%; the line of largest area was the one that is measured strongest in 8 of 10 crystals (whose spectra we took from memory), and no efficiency was set against a measured one."}, "notes": ["Strongest means of largest area. Widths aren't calculated, and a narrow line may stand taller.", "Only a few kinds of bond are examined in naming a mode's motion, so it may also stretch others.", "Polar modes are given at their transverse frequencies, with only the Raman area that is scattered within about 15 cm⁻¹ of those. Their longitudinal and oblique waves scatter at other frequencies, and are left out of the lines, the total and the shares.", "Stability away from Γ wasn't calculated.", "The remaining notes are on the crystal's structure and ground state.", "The gap in r²SCAN is typically 20 to 30% too narrow, by our tests."], "caution": "Some of these results are doubtful; see the notes after them.", "structure": {"cell": {"a": 3.69, "c": 12.695}, "sites": [["La", "2g", 0, 0.5, 0.3844], ["Zn", "1a", 0, 0, 0], ["Ti", "2g", 0, 0.5, 0.7942], ["O", "2e", 0, 0, 0.2454], ["O", "2f", 0.5, 0.5, 0.2502], ["O", "2g", 0, 0.5, 0.5741], ["O", "2g", 0, 0.5, 0.9353]], "relaxed_in": "r²SCAN", "starting_structure": "a calculated one from the Materials Project"}, "values": {"lines_allowed_by_symmetry": 24, "strongest_line_cm-1": 292, "strongest_line_percent_of_area": 17, "strongest_line_efficiency_1e-9_per_cm_per_sr": 310, "total_efficiency_1e-9_per_cm_per_sr": 1800, "lines": [{"frequency_cm-1": 70, "symmetry": "E", "area_percent_of_strongest": 11, "kinetic_energy_and_motion": "La 56%, Zn 16%"}, {"frequency_cm-1": 90, "symmetry": "E", "area_percent_of_strongest": "<1", "kinetic_energy_and_motion": "Zn 46%, La 41%"}, {"frequency_cm-1": 137, "symmetry": "B2", "area_percent_of_strongest": "<1", "kinetic_energy_and_motion": "Zn 60%, La 22%"}, {"frequency_cm-1": 144, "symmetry": "A1", "area_percent_of_strongest": 3, "kinetic_energy_and_motion": "La 44%, Ti 30%, O 27%"}, {"frequency_cm-1": 147, "symmetry": "E", "area_percent_of_strongest": 28, "kinetic_energy_and_motion": "Ti 45%, La 30%, O 22%"}, {"frequency_cm-1": 168, "symmetry": "E", "area_percent_of_strongest": 6, "kinetic_energy_and_motion": "O 49%, Ti 30%, La 15%"}, {"frequency_cm-1": 195, "symmetry": "E", "area_percent_of_strongest": 1, "kinetic_energy_and_motion": "O 64%, Ti 28%"}, {"frequency_cm-1": 220, "symmetry": "B2", "area_percent_of_strongest": 2, "kinetic_energy_and_motion": "O 35%, Ti 26%, Zn 21%"}, {"frequency_cm-1": 234, "symmetry": "A1", "area_percent_of_strongest": "<1", "kinetic_energy_and_motion": "La 49%, Ti 33%, O 19%"}, {"frequency_cm-1": 240, "symmetry": "E", "area_percent_of_strongest": 51, "kinetic_energy_and_motion": "O 90%"}, {"frequency_cm-1": 258, "symmetry": "E", "area_percent_of_strongest": 55, "kinetic_energy_and_motion": "O 83%"}, {"frequency_cm-1": 292, "symmetry": "B2", "area_percent_of_strongest": 100, "kinetic_energy_and_motion": "O 97%"}, {"frequency_cm-1": 293, "symmetry": "A1", "area_percent_of_strongest": 1, "kinetic_energy_and_motion": "O 99%"}, {"frequency_cm-1": 296, "symmetry": "E", "area_percent_of_strongest": 26, "kinetic_energy_and_motion": "O 78%, Ti 20%"}, {"frequency_cm-1": 308, "symmetry": "E", "area_percent_of_strongest": 33, "kinetic_energy_and_motion": "O 81%, Ti 16%"}, {"frequency_cm-1": 389, "symmetry": "A1", "area_percent_of_strongest": 11, "kinetic_energy_and_motion": "O 95%"}, {"frequency_cm-1": 394, "symmetry": "B2", "area_percent_of_strongest": "<1", "kinetic_energy_and_motion": "O 67%, Ti 18%"}, {"frequency_cm-1": 428, "symmetry": "E", "area_percent_of_strongest": 19, "kinetic_energy_and_motion": "O 90%"}, {"frequency_cm-1": 527, "symmetry": "B2", "area_percent_of_strongest": "<1", "kinetic_energy_and_motion": "O 91%"}, {"frequency_cm-1": 531, "symmetry": "A1", "area_percent_of_strongest": 45, "kinetic_energy_and_motion": "O 88%"}, {"frequency_cm-1": 587, "symmetry": "E", "area_percent_of_strongest": 78, "kinetic_energy_and_motion": "O 97%; stretches Ti–O"}, {"frequency_cm-1": 602, "symmetry": "E", "area_percent_of_strongest": 67, "kinetic_energy_and_motion": "O 97%; stretches Ti–O"}, {"frequency_cm-1": 757, "symmetry": "B2", "area_percent_of_strongest": "<1", "kinetic_energy_and_motion": "O 76%, Ti 22%; stretches Ti–O"}, {"frequency_cm-1": 846, "symmetry": "A1", "area_percent_of_strongest": 43, "kinetic_energy_and_motion": "O 73%, Ti 27%; stretches Ti–O"}], "optical_modes_by_where_symmetry_allows_them": {"Raman": "6A1", "Raman and infrared": "6B2 + 12E"}, "mean_electronic_permittivity": 4.8}, "ground_state": {"method": "r²SCAN", "program": "dft", "energy_above_hull_meV_per_atom": 90, "magnetic_order": "none"}, "notes_on_the_results": {"notes": ["The line at 587 cm⁻¹ is 78% as strong as the strongest, so the calculation's error could make them change places.", "In the vibration at 292 cm⁻¹, with the largest move of an atom taken as 0.1 Å, the first-order changes of length include −0.03 to +0.03 Å for Ti–O (1.79 to 1.93 Å long, and changing most at 1.91) and −0.07 to +0.07 Å for La–O (2.41 to 2.66 Å long, and changing most at 2.51).", "For the three strongest lines, the sites with at least 15% of the kinetic energy are: O2 (50%) and O1 (47%) in the B2 line at 292 cm⁻¹; O2 (74%) and O1 (22%) in the E line at 587 cm⁻¹; O1 (75%) and O2 (22%) in the E line at 602 cm⁻¹. An element's sites are numbered in the structure's order.", "With a least direct gap of only 2.96 eV in r²SCAN, the Raman strengths are rough, and in our test a gap of 1.2 eV gave ZnO the wrong strongest line. They grow fast as a gap narrows, so any error in the gap shows in them, and a laser of 2.33 eV that is near the real gap, or above it, gives other strengths, by resonance."]}, "run_times": {"this_property": ["r²SCAN DFPT Γ-point phonons, permittivity and Born charges with their ground state (13 atoms, 100 k-points, further k-points of its own for the field's response): 66 s on 16 vCPUs (Intel Xeon).", "r²SCAN DFPT Raman tensors and χ⁽²⁾ with their ground state (13 atoms, 72 k-points, further k-points of its own for the field's response): 2.9 min on 16 vCPUs (Intel Xeon).", "Together these used 65 vCPU-minutes."]}}